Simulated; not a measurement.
{"formula": "PdCrO2", "space_group": "R-3m", "property": "vacancy", "of": {"defect": "Pd vacancy", "charge": 0}, "method": {"name": "r²SCAN+U (U = 1 eV on Cr) supercell, relaxed in a fixed cell", "program": "dft", "known_error": ""}, "notes": ["It is in an antiferromagnetic supercell of 96 atoms that repeats every 10.8 Å.", "No start put an electron or a hole on a chosen atom, so a lower state in which one is trapped may have been missed.", "In the compound the chemical potential of Pd is at most its element's, and wherever it is lower, the vacancy costs less by as much.", "The remaining notes are on the crystal's structure and ground state.", "A non-collinear magnetic order, of which none was calculated, may be lower.", "r²SCAN+U can choose the wrong magnetic order, or give one to a crystal that really has none."], "caution": "The crystal's structure or ground state is in some doubt; see the notes after the results.", "structure": {"cell": {"a": 2.929, "c": 18.145}, "sites": [["Pd", "3a", 0, 0, 0], ["Cr", "3b", 0, 0, 0.5], ["O", "6c", 0, 0, 0.1106]], "relaxed_in": "r²SCAN+U (U = 1 eV on Cr)", "starting_structure": "a calculated one from the Materials Project"}, "values": {"formation_energy_with_its_atom_put_in_its_element_eV": 1.55, "the_same_with_no_atom_moved_eV": 1.75, "element_as": "fcc Pd (space group Fm-3m, ferromagnetic in r²SCAN, unlike the real metal; the moments lower that metal by about 10 meV per Pd atom)", "change_of_net_moment_muB": 0.0}, "ground_state": {"method": "r²SCAN+U", "program": "dft", "energy_above_hull_meV_per_atom": 0, "magnetic_order": "antiferromagnetic"}, "notes_on_the_results": {"notes": ["Relaxing moves the nearest atoms: 2 O by 0.01 Å outwards.", "A learned potential (PET-OMat) gave DFT its first guess, and found no other low minimum by pushing the atoms around this vacancy.", "The remaining notes are on the crystal's structure and ground state.", "In its magnetic order, a distortion strains the crystal by up to 0.4% and shifts atoms by up to 0.02 Å, which is averaged out in the structure that is given.", "The crystal comes out as a metal with its U, which suits insulators: a U favours moments, and an order of charges or orbitals that would open a gap can be missed."]}, "run_times": {"this_property": ["The learned potential PET-OMat, relaxations of a supercell with a vacancy (95 atoms, 1 defect position): 51 s on 16 vCPUs (AMD EPYC).", "r²SCAN+U relaxation in a fixed cell, 2 runs (16 k-points, spin-polarised): 2.7 min (95 atoms, 4 steps) and 3.0 min (96 atoms, 5 steps) on 16 vCPUs (AMD EPYC).", "r²SCAN+U single point, 3 runs (spin-polarised): from 2.0 min (16 atoms, 864 k-points) to 9.1 min (95 atoms, 144 k-points) on 16 vCPUs (AMD EPYC), summing to 13 min.", "r²SCAN+U single point (16 atoms, 96 k-points, spin-polarised): 26 s on 4 vCPUs (AMD EPYC).", "Together these used 5.3 vCPU-hours.", "Its runs, timed or not, include those on the perfect crystal, but not any shared ones behind its element's energy."]}}